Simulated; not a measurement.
{"formula": "Cs2LiNbSe4", "space_group": "Fddd", "property": "effective masses", "method": {"name": "r²SCAN+rVV10 without spin–orbit coupling or phonons, as the bare bands' conductivity masses, averaged over each edge's carriers at 300 K", "program": "The DFT code and BoltzTraP2 26.3.1", "known_error": "In our tests against HSE06 with spin–orbit coupling, r²SCAN's mean masses were 8% off for the electrons of 12 semiconductors and 13% off for the holes of nine, which were mostly too light."}, "notes": ["A carrier's mass is the harmonic mean over directions.", "The distance to the next band is the least at one k-point, among the states within 0.1 eV of the edge.", "Values are capped at 50 mₑ. A heavier mass is only rough, and the interpolation's noise can make it far too light.", "The remaining notes are on the crystal's structure and ground state.", "The gap in r²SCAN+rVV10 is typically 20 to 30% too narrow, by our tests."], "values": {"electron_mass_mₑ": 1.2, "electron_masses_by_direction_mₑ": {"along a": 0.79, "along c": 1.4, "along b": 2.0}, "electron_density_of_states_mass_mₑ": 1.2, "effective_density_of_conduction_states_at_300_K_per_cm3": 3.5e+19, "conduction_bottom_at": "Γ", "distance_to_the_next_conduction_band_eV": 0.12, "hole_mass_mₑ": 1.9, "hole_masses_by_direction_mₑ": {"along a": 1.1, "along b": 1.6, "along c": "over 50"}, "hole_density_of_states_mass_mₑ": 3.4, "effective_density_of_valence_states_at_300_K_per_cm3": 1.6e+20, "valence_top_at": "Γ", "distance_to_the_next_valence_band_eV": 0.0}, "structure": {"origin_choice": 2, "cell": {"a": 6.191, "b": 14.155, "c": 25.219}, "sites": [["Cs", "16g", 0.125, 0.125, 0.4466], ["Li", "8a", 0.125, 0.125, 0.125], ["Nb", "8b", 0.125, 0.125, 0.625], ["Se", "32h", 0.1049, 0.2783, 0.9292]], "relaxed_in": "r²SCAN+rVV10", "starting_structure": "a calculated one from the Open Quantum Materials Database"}, "ground_state": {"method": "r²SCAN+rVV10", "program": "dft", "energy_above_hull_meV_per_atom": 0, "magnetic_order": "none"}, "notes_on_the_results": {"notes": ["Holes, whose edge lies at Γ: 1.08 mₑ along a, 1.55 along b and 94 along c, with a harmonic mean of 1.90. Their density-of-states mass, with all bands and valleys, is 3.38 mₑ. At the edge's own wavevector, the next band lies 0.02 eV lower. Among the states within 0.1 eV of the edge, that vertical distance falls to zero."]}, "run_times": {"this_property": ["r²SCAN+rVV10 single point with band energies, 5 runs (16 atoms, 20 k-points): from 26 s (bands at 37 k-points) to 70 s (bands at 320 k-points) on 16 vCPUs (Intel Xeon), summing to 3.6 min.", "BoltzTraP2, band interpolation and Boltzmann transport (16 atoms, 10 bands, 204 irreducible k-points): 6 s on 4 vCPUs (AMD EPYC).", "Together these used 59 vCPU-minutes."]}}